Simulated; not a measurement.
{"material": "amorphous SiO₂/largely crystalline HfO₂ with an oxide layer of 50% Ac and 50% Sn", "family": "dipole layers between amorphous silica and largely crystalline hafnia", "design": {"dopant": "Ac", "codopant": "Sn", "share": 50}, "added_cations_1e14_per_cm2": {"Ac": 3.63, "Sn": 3.63}, "method": "Learned potentials made this structure. NEP89 quenched the two films, and PET-MAD relaxed them, and then, with every mass set to 25 u, melted the middle of the stack at 5000 K, held it at 3200 K for 4.5 ps, cooled it to 1400 K in 9 ps and then to 100 K, and relaxed it. r²SCAN at 500 eV (PAW, Γ point, dipole correction) then relaxed it for up to 12 steps, towards 0.12 eV/Å. Atoms tagged 0 stayed where the potentials put them, and those tagged 2 moved as one body. The undoped stacks' and crystalline oxides' values were calculated beforehand in the DFT code, with the same PAW files. A threshold shift is the vacuum step of a blank, which is the same stack with a layer of HfO₂, less this stack's.", "check_against_measurements": "This method missed its check: for six elements, differences between mean shifts were 0.32 V off, where 0.25 was allowed and predicting no change gives 0.44. That supports a large change's direction, and not its size. The other quantities are unchecked. No measured shift was compared for Ac. No measured shift was compared for Sn.", "limits": "There is no silicon channel, gate metal or fixed charge, and the layer was put at the interface by hand. The potentials have no explicit long-range electrostatics. PET-MAD's energies favour large dipoles more than r²SCAN's do, so it probably exaggerates differences between layers. The slab's free faces can set its gap. The melt's height is fixed by an assumed volume for each oxide, which the added thickness mostly repeats.", "note": "This is one small glass. Its step scatters from glass to glass by 0.6 to 1.2 V, depending on the layer, so only the mean of many is a prediction. A state's shares are as the DFT code divides it among the atoms, and another division would give other shares.", "zero_of_the_shifts": "The blank only adds HfO₂ to HfO₂, which should shift nothing, yet its vacuum step lies 0.26 ± 0.05 V from that of the stack with no layer, for an unknown cause. So the zero of these shifts is unsure by about that much, and those from the blank were mostly more negative than the measured ones.", "threshold_shift_of_all_cells_V": {"mean": -0.503, "standard_error": 0.077, "cells": 111, "mean_from_the_stack_with_no_layer": -0.244}, "r2SCAN": {"vacuum_step_hafnia_less_silica_eV": -0.981, "slab_gap_eV": 2.188, "highest_filled_state_shares": {"Si": 0.03, "O": 0.94, "Hf": 0.0, "Ac": 0.02, "Sn": 0.0}, "lowest_empty_state_shares": {"Si": 0.02, "O": 0.55, "Hf": 0.02, "Ac": 0.01, "Sn": 0.39}, "threshold_shift_V": -0.936, "largest_force_left_eV_per_angstrom": 0.29, "dopants": {"Ac": {"effective_coordination_number": 5.97, "oxygen_bond_angstrom": 2.557, "share_of_its_oxygens_on_Si": 0.5, "share_of_its_oxygens_on_Hf": 0.45}, "Sn": {"effective_coordination_number": 5.02, "oxygen_bond_angstrom": 2.019, "share_of_its_oxygens_on_Si": 0.42, "share_of_its_oxygens_on_Hf": 0.53}}, "Si_O_Si_bridges": 41, "oxygens_on_one_Si": 14, "O_O_bonds": 0}, "structure_from_the_learned_potentials": {"cell_angstrom": [10.5, 10.5, 29.0], "elements": "Si Si O O Si O Si O O O O O Si O O O Si O O O O Si O O Si O O O O O Si O O O O O O Si O O Si O O O Si O O O O O O Si O Si O O O Si O Si Si O Si Si Si Si Si O Si O Si O O O O Hf O Hf O O Hf O O Hf Hf Hf O Hf Hf O Hf O O O O O O O O Hf Hf O O O Hf Hf O Hf O O O O O Hf O O Hf Hf O O O Hf O O O O O Hf O O O Hf Hf O O O O Hf Hf Hf O O O O O O Ac O Ac O O O Sn Sn O O Sn Ac O O O Sn O Ac O O", "tags": "1110110010101001010011110011100110001110111001110010000001111010000001102221222211111211211112222121222122122211211222111121112111222122112121211111111111111111111111", "positions_angstrom": [[8.865, 6.654, 11.313], [10.128, 3.704, 11.548], [9.374, 7.433, 9.937], [8.092, 8.083, 7.536], [0.152, 2.574, 8.8], [8.805, 7.376, 12.738], [3.524, 4.917, 7.561], [3.116, 3.634, 6.617], [3.419, 8.04, 9.732], [4.098, 6.416, 5.069], [4.437, 3.052, 11.351], [0.769, 2.7, 5.64], [1.719, 8.126, 13.992], [2.774, 8.664, 6.039], [2.64, 6.227, 7.202], [7.604, 1.53, 9.53], [5.498, 5.743, 5.701], [0.327, 3.546, 10.074], [1.29, 6.825, 5.113], [4.812, 10.078, 5.633], [3.368, 10.412, 10.791], [4.792, 3.405, 9.823], [7.344, 6.138, 11.037], [1.23, 9.58, 9.607], [6.309, 0.128, 5.827], [5.06, 5.32, 7.208], [5.489, 8.411, 11.505], [4.246, 6.186, 11.573], [3.611, 4.347, 9.099], [6.863, 2.955, 7.271], [2.055, 2.389, 6.596], [5.11, 2.065, 8.939], [0.348, 8.259, 14.889], [10.346, 6.828, 7.455], [1.585, 2.335, 8.154], [8.13, 5.674, 8.549], [9.676, 5.272, 11.568], [8.144, 1.222, 11.035], [3.27, 1.284, 13.01], [6.619, 6.899, 5.645], [0.179, 0.112, 10.368], [10.192, 1.11, 9.21], [5.637, 6.802, 9.329], [3.594, 10.123, 8.068], [2.75, 7.057, 5.808], [8.931, 2.579, 11.572], [6.206, 4.217, 9.71], [4.3, 5.559, 14.541], [6.418, 1.572, 5.068], [9.166, 7.465, 5.214], [6.918, 0.882, 12.016], [3.431, 10.082, 6.462], [10.021, 4.987, 5.703], [7.791, 7.989, 5.928], [2.642, 0.963, 6.098], [6.151, 4.342, 5.094], [6.517, 0.387, 7.412], [4.69, 7.395, 10.564], [1.548, 6.659, 13.347], [2.903, 9.546, 9.481], [2.461, 0.197, 12.129], [9.66, 3.036, 7.623], [6.791, 5.692, 9.556], [9.029, 7.041, 8.375], [10.364, 6.546, 5.844], [6.956, 3.012, 5.637], [6.589, 1.735, 8.298], [8.534, 3.008, 5.241], [9.867, 3.431, 6.049], [0.586, 3.699, 12.84], [6.921, 3.744, 14.816], [7.341, 9.453, 5.375], [6.09, 7.424, 23.926], [8.482, 9.173, 21.918], [3.282, 0.423, 23.873], [5.941, 4.302, 18.279], [5.761, 2.174, 22.115], [9.899, 0.42, 22.404], [6.089, 0.424, 23.926], [3.232, 9.175, 21.916], [6.691, 8.033, 17.379], [8.364, 9.222, 18.11], [7.701, 3.548, 18.854], [3.765, 2.042, 19.594], [1.033, 4.11, 17.369], [7.233, 9.173, 23.503], [9.607, 7.488, 20.284], [9.055, 2.296, 19.766], [4.648, 7.424, 22.399], [5.728, 2.891, 14.052], [3.928, 9.106, 19.512], [9.211, 0.229, 15.856], [6.067, 9.976, 16.753], [5.761, 5.673, 22.114], [3.232, 2.175, 21.917], [0.84, 0.42, 23.929], [3.232, 5.677, 21.917], [0.626, 9.75, 17.611], [8.53, 3.925, 23.878], [9.204, 5.766, 18.964], [1.985, 5.671, 23.504], [6.089, 3.925, 23.928], [0.51, 9.172, 22.116], [2.572, 0.288, 19.07], [7.234, 5.673, 23.504], [1.985, 2.172, 23.504], [10.245, 7.397, 17.929], [7.234, 2.173, 23.504], [0.84, 3.922, 23.932], [3.28, 3.924, 23.872], [4.262, 5.614, 17.956], [2.37, 2.75, 18.282], [8.482, 2.175, 21.92], [3.651, 6.437, 16.137], [1.436, 5.242, 19.024], [3.282, 7.424, 23.875], [9.897, 7.421, 22.404], [4.648, 3.925, 22.4], [4.704, 0.385, 20.328], [7.446, 0.996, 19.492], [5.27, 10.093, 14.108], [0.428, 8.746, 19.367], [0.509, 5.672, 22.117], [1.883, 5.396, 16.093], [4.468, 7.3, 20.338], [2.921, 0.486, 16.126], [0.509, 2.172, 22.119], [3.156, 5.839, 19.773], [7.268, 6.216, 18.403], [4.358, 4.066, 20.162], [0.841, 7.422, 23.929], [1.986, 9.17, 23.503], [9.897, 3.921, 22.405], [10.219, 2.042, 18.241], [8.531, 7.424, 23.879], [8.531, 0.422, 23.877], [2.142, 7.875, 19.678], [7.769, 9.658, 19.962], [4.649, 0.425, 22.401], [1.532, 1.059, 17.402], [5.76, 9.174, 22.113], [9.803, 0.107, 20.261], [8.482, 5.676, 21.919], [9.71, 4.898, 17.221], [5.198, 2.417, 18.277], [7.416, 5.123, 14.142], [6.203, 7.284, 13.433], [0.867, 2.536, 15.971], [7.376, 1.372, 17.027], [5.458, 7.563, 15.822], [2.992, 8.142, 15.043], [8.191, 7.687, 15.882], [5.272, 1.273, 12.989], [4.298, 9.625, 15.857], [6.359, 3.974, 16.36], [3.89, 8.5, 17.584], [10.083, 1.632, 14.479], [9.824, 5.89, 14.534], [2.024, 9.358, 12.96], [8.225, 2.759, 15.037], [6.11, 8.83, 19.229], [9.705, 8.875, 16.469], [9.769, 4.119, 20.275], [3.028, 4.595, 12.808], [1.066, 0.815, 11.544], [9.19, 10.421, 11.06]]}, "structure_after_r2SCAN": {"cell_angstrom": [10.5, 10.5, 29.0], "elements": "Si Si O O Si O Si O O O O O Si O O O Si O O O O Si O O Si O O O O O Si O O O O O O Si O O Si O O O Si O O O O O O Si O Si O O O Si O Si Si O Si Si Si Si Si O Si O Si O O O O Hf O Hf O O Hf O O Hf Hf Hf O Hf Hf O Hf O O O O O O O O Hf Hf O O O Hf Hf O Hf O O O O O Hf O O Hf Hf O O O Hf O O O O O Hf O O O Hf Hf O O O O Hf Hf Hf O O O O O O Ac O Ac O O O Sn Sn O O Sn Ac O O O Sn O Ac O O", "tags": "1110110010101001010011110011100110001110111001110010000001111010000001102221222211111211211112222121222122122211211222111121112111222122112121211111111111111111111111", "positions_angstrom": [[8.936, 6.711, 11.24], [10.037, 3.721, 11.475], [9.479, 7.444, 9.882], [8.092, 8.083, 7.536], [0.15, 2.569, 8.783], [8.932, 7.604, 12.549], [3.524, 4.917, 7.561], [3.116, 3.634, 6.617], [3.369, 8.11, 9.715], [4.098, 6.416, 5.069], [4.592, 3.138, 11.382], [0.769, 2.7, 5.64], [1.944, 8.314, 13.734], [2.774, 8.664, 6.039], [2.64, 6.227, 7.202], [7.685, 1.575, 9.451], [5.498, 5.743, 5.701], [0.295, 3.561, 10.057], [1.29, 6.825, 5.113], [4.812, 10.078, 5.633], [3.375, 10.676, 10.625], [4.847, 3.452, 9.807], [7.399, 6.253, 10.963], [1.227, 9.616, 9.664], [6.309, 0.128, 5.827], [5.06, 5.32, 7.208], [5.58, 8.67, 11.123], [4.41, 6.391, 11.511], [3.634, 4.354, 9.112], [6.863, 2.955, 7.271], [2.055, 2.389, 6.596], [5.14, 2.084, 8.98], [0.572, 8.612, 14.555], [10.346, 6.828, 7.455], [1.585, 2.335, 8.154], [8.13, 5.674, 8.549], [9.725, 5.311, 11.593], [8.134, 1.232, 10.962], [3.228, 1.543, 12.894], [6.619, 6.899, 5.645], [0.167, 0.136, 10.392], [10.2, 1.114, 9.215], [5.645, 6.838, 9.195], [3.594, 10.123, 8.068], [2.75, 7.057, 5.808], [8.873, 2.603, 11.562], [6.24, 4.274, 9.716], [4.691, 5.854, 14.315], [6.418, 1.572, 5.068], [9.166, 7.465, 5.214], [6.867, 0.958, 11.872], [3.431, 10.082, 6.462], [10.021, 4.987, 5.703], [7.791, 7.989, 5.928], [2.642, 0.963, 6.098], [6.151, 4.342, 5.094], [6.517, 0.387, 7.412], [4.74, 7.534, 10.397], [1.697, 6.834, 13.156], [2.892, 9.624, 9.469], [2.52, 0.417, 11.99], [9.66, 3.036, 7.623], [6.792, 5.754, 9.52], [9.029, 7.041, 8.375], [10.364, 6.546, 5.844], [6.956, 3.012, 5.637], [6.589, 1.735, 8.298], [8.534, 3.008, 5.241], [9.867, 3.431, 6.049], [0.443, 3.526, 12.848], [7.151, 4.13, 14.526], [7.341, 9.453, 5.375], [6.66, 8.002, 23.471], [9.052, 9.751, 21.464], [3.852, 1.001, 23.419], [6.376, 4.838, 18.016], [6.331, 2.752, 21.66], [10.469, 0.998, 21.95], [6.659, 1.002, 23.472], [3.803, 9.752, 21.462], [7.06, 8.521, 16.978], [8.713, 9.907, 17.557], [8.117, 4.072, 18.563], [4.2, 2.606, 19.251], [1.399, 4.583, 17.15], [7.804, 9.751, 23.049], [10.069, 8.143, 19.845], [9.524, 2.844, 19.326], [5.218, 8.001, 21.945], [6.073, 3.014, 13.972], [4.387, 9.663, 19.163], [9.621, 0.712, 15.104], [6.328, 10.393, 16.304], [6.331, 6.251, 21.659], [3.802, 2.752, 21.462], [1.41, 0.998, 23.475], [3.802, 6.254, 21.463], [0.988, 10.333, 17.133], [9.1, 4.502, 23.424], [9.633, 6.371, 18.638], [2.556, 6.248, 23.05], [6.66, 4.502, 23.473], [1.08, 9.75, 21.662], [2.919, 0.772, 18.767], [7.805, 6.25, 23.05], [2.555, 2.749, 23.05], [10.639, 7.996, 17.535], [7.804, 2.75, 23.05], [1.41, 4.499, 23.478], [3.851, 4.501, 23.418], [4.723, 6.127, 17.64], [2.832, 3.259, 17.909], [9.052, 2.752, 21.465], [3.988, 6.758, 15.845], [1.909, 5.836, 18.598], [3.852, 8.002, 23.421], [10.468, 7.999, 21.95], [5.219, 4.502, 21.946], [5.175, 0.959, 19.874], [7.933, 1.499, 19.148], [5.269, 10.323, 13.704], [0.947, 9.354, 18.941], [1.08, 6.249, 21.663], [2.291, 5.644, 15.724], [4.991, 7.857, 19.894], [3.395, 1.002, 15.813], [1.079, 2.75, 21.665], [3.617, 6.448, 19.386], [7.7, 6.754, 18.063], [4.897, 4.612, 19.751], [1.412, 7.999, 23.474], [2.557, 9.748, 23.049], [10.468, 4.499, 21.951], [10.717, 2.686, 17.755], [9.101, 8.002, 23.424], [9.101, 1.0, 23.422], [2.591, 8.39, 19.373], [8.287, 10.155, 19.527], [5.219, 1.003, 21.947], [2.026, 1.546, 17.071], [6.33, 9.752, 21.659], [10.34, 0.661, 19.769], [9.052, 6.253, 21.465], [10.103, 5.443, 16.922], [5.631, 2.928, 17.934], [7.562, 5.468, 13.777], [6.348, 7.677, 13.115], [1.34, 2.976, 15.49], [7.51, 1.821, 16.715], [5.736, 7.958, 15.561], [3.204, 8.395, 14.794], [8.519, 8.205, 15.543], [5.259, 1.604, 12.754], [4.531, 9.936, 15.511], [6.75, 4.419, 16.089], [4.154, 8.998, 17.287], [10.348, 2.379, 14.402], [9.881, 6.315, 14.445], [2.266, 9.477, 12.674], [8.642, 3.324, 14.769], [6.582, 9.398, 18.818], [10.065, 9.406, 16.07], [10.309, 4.657, 19.806], [3.176, 4.857, 12.841], [1.014, 0.915, 11.566], [9.176, 10.44, 11.061]]}, "run_times": ["melt and quench of 2 cells with the learned potential PET-MAD, 64 runs (166 atoms): 2,729 to 7,114 s each on 4 vCPUs (AMD EPYC, Intel Xeon).", "r²SCAN relaxation, 127 runs (166 atoms): 375 to 3,554 s each on 16 vCPUs (AMD EPYC, Intel Xeon).", "HSE06 single point, 3 runs (166 atoms): 745 to 1,917 s each on 16 vCPUs (AMD EPYC, Intel Xeon)."]}